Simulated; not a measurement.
{"formula": "MgPtTe", "space_group": "F-43m", "property": "plasma frequency and Fermi velocity", "method": {"name": "r²SCAN", "program": "The DFT code and BoltzTraP2 26.3.1", "known_error": "In our tests on 28 metals, its plasma frequencies missed the measured ones by 13% in the median and were mostly too high, most of all in the magnets Fe and FeSn, at 1.7 and 2.6 times the measured."}, "notes": ["BoltzTraP2 interpolated the bands from 680 irreducible k-points. The sums over the Fermi surface are at 300 K, without spin–orbit coupling. The plasma frequency is Drude's, unscreened. All electrons are taken to have one mean free path λ, which isn't calculated. Correlations that make electrons heavier are left out."], "values": {"plasma_frequency_eV": 2.55, "rms_fermi_velocity_1e5_m_per_s": 6.13, "resistivity_times_mean_free_path_1e-16_ohm_m2": 48.9}, "structure": {"cell": {"a": 6.354}, "sites": [["Mg", "4a", 0, 0, 0], ["Pt", "4c", 0.25, 0.25, 0.25], ["Te", "4b", 0.5, 0.5, 0.5]], "relaxed_in": "r²SCAN", "starting_structure": "a calculated one from the Open Quantum Materials Database"}, "ground_state": {"method": "r²SCAN", "program": "dft", "energy_above_hull_meV_per_atom": 78, "magnetic_order": "none"}, "notes_on_the_results": {"notes": ["On their own k-mesh, these sums have 0.14 states per eV and atom at the Fermi level."]}, "run_times": {"this_property": ["r²SCAN single point with band energies, 7 runs (3 atoms, 9×9×9 k-mesh): from 6 s (bands at 120 k-points) to 15 s (bands at 320 k-points) on 4 vCPUs (AMD EPYC), summing to 73 s.", "BoltzTraP2, band interpolation and Boltzmann transport, 4 runs (3 atoms, 3 bands): from 6 s (120 irreducible k-points) to 9 s (680 irreducible k-points) on 4 vCPUs (AMD EPYC), summing to 30 s.", "Together these used 6.9 vCPU-minutes."]}}